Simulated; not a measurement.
{"formula": "FeBr2", "space_group": "P-3m1", "property": "relaxed structure and ground state", "method": {"name": "PBE", "program": "VASP 6.6.1", "in_general": "The crystal is relaxed with density functional theory in VASP, a plane-wave PAW code, using PBE, a GGA functional, with spin. DFT starts from a learned potential's guess (PET-MAD or PET-OMat) where that lies near the starting structure, and from the starting structure too where the guess goes far. A few collinear magnetic orders are tried wherever a moment survives, and the relaxation keeps the starting symmetry unless such an order lowers it. All this is at 0 K, for perfectly ordered crystals, without zero-point energy, spin–orbit coupling, a Hubbard U or long-range dispersion forces. VASP gives the energies, forces and stresses, and our own optimiser moves the atoms and the cell, with the stress corrected for the finite cutoff.", "caveats": ["The ground state's runs didn't search the filling of the open d or f shell, so a state of lower energy, perhaps with a gap, may have been missed."]}, "caution": "Some of these results are doubtful; see the notes after them.", "values": {"volume_Å3_per_atom": 29.12, "density_g_per_cm3": 4.1, "formation_energy_eV_per_atom": -0.431, "band_gap_eV": 0.0, "magnetic_order": "ferromagnetic", "net_spin_moment_μB_per_formula_unit": 4.0, "largest_atomic_spin_moment_μB": 3.48}, "structure": {"cell": {"a": 3.732, "c": 7.245}, "sites": [["Fe", "1a", 0, 0, 0], ["Br", "2d", "1/3", "2/3", 0.2064]], "relaxed_in": "PBE", "starting_structure": "a measured one from the Crystallography Open Database", "before_relaxation": {"space_group": "P-3m1", "cell": {"a": 3.776, "c": 6.227}, "sites": [["Fe", "1a", 0, 0, 0], ["Br", "2d", "1/3", "2/3", 0.2381]]}}, "measured": ["Measured at an unlisted temperature: a = 3.776 Å and c = 6.227 Å (Zeitschrift für Kristallographie - New Crystal Structures 216, 510, 2001; COD 8101148). The relaxed volume is 13.7% larger. In the measured cell, the relaxed fractional coordinates put every atom within 0.20 Å of its measured place."], "notes_on_the_results": {"notes": ["Relaxed FeBr₂: space group P-3m1, 3 atoms in the primitive cell, 29.12 Å³ per atom, 4.10 g/cm³", "Neighbours: Fe has 6 Br at 2.62 Å [FeBr₆ octahedron]. Br has 3 Fe at 2.62 Å. The shortest Fe–Fe distance is 3.73 Å.", "The strongest bonds, judged by their lengths, form layers, and the shortest contact between those is Br–Br at 4.77 Å.", "DFT ends in this structure both from the starting structure and from a learned potential's guess.", "Formation energy: −0.431 eV per atom, from ferromagnetic bcc Fe (space group Im-3m) and solid Br₂ (space group Cmce).", "Magnetism: undecided, since the lowest states are too close to rank with confidence. One has opposed spins and no net moment, and the results here are for another, which is ferromagnetic, with a net moment of 4.00 μB per formula unit (μ₀M = 0.534 T). The moments within atomic spheres, whose radii are about 0.4 of each atom's shortest bond and so grow with it, are Fe 3.48, Br 0.16 μB.", "No state is clearly lower than this one, of those found from 18 collinear starts. On the structure relaxed from parallel spins, rougher runs with fewer k-points give the states these energies in meV per Fe, by the share of Fe–Fe pairs that are opposed: none at 3.73 Å and all at 7.24 Å, −0.8; none at 3.73 Å and half at 7.24 Å, −0.4; parallel, 0; 1/3 at 3.73 Å and all at 7.24 Å, +32. With each relaxed and with the full k-points, the best other state lies 0.8 meV per Fe lower. That is within these runs' error, and here parallel spins are shown. The list leaves out further states, from +32 up.", "The Fe ions lie on a symmetry axis with their d level partly filled. Uniform strains that split it led to no clearly lower state, but no run started from a Jahn–Teller distortion that alternates from ion to ion. So PBE could have missed a gap that needs such a distortion, or an order of the orbitals or charges.", "Band gap (PBE): none, so it is a metal. The density of states at the Fermi level, averaged over about 0.1 eV, is 0.85 per eV per atom. Its spin polarisation is 100%, in favour of the minority spin. It is a half-metal: the majority spin has a gap of 3.36 eV, with the Fermi level 0.80 eV above the gap's lower edge."]}, "run_times": {"this_calculation": ["VASP, PBE single point, 24 runs (light settings): from 9 s (3 atoms, 196 k-points) to 4.5 min (6 atoms, 72 k-points, spin-polarised) on 16 vCPUs, summing to 23 min.", "The learned potential PET-OMat, finite-difference Hessian to precondition DFT's relaxation, 7 runs: from 8 s (3 atoms) to 12 s (6 atoms) on 4 vCPUs, summing to 68 s.", "VASP, PBE relaxation, 7 runs (spin-polarised): from 42 s (3 atoms, 108 k-points, 2 steps) to 7.4 min (6 atoms, 784 k-points, 3 steps) on 16 vCPUs, summing to 28 min.", "VASP, PBE single point with band energies (3 atoms, 1,568 k-points, bands at 167 k-points, spin-polarised): 85 s on 16 vCPUs (AMD EPYC).", "Together these used 14 vCPU-hours."]}}